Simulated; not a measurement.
{"formula": "FeNi6As", "space_group": "P4/mmm", "property": "plasma frequency and Fermi velocity", "method": {"name": "r²SCAN", "program": "The DFT code and BoltzTraP2 26.3.1", "known_error": "In our tests on 28 metals, its plasma frequencies missed the measured ones by 13% in the median and were mostly too high, most of all in the magnets Fe and FeSn, at 1.7 and 2.6 times the measured."}, "notes": ["BoltzTraP2 interpolated the bands from 224 irreducible k-points. The sums over the Fermi surface are at 300 K, without spin–orbit coupling. The plasma frequency is Drude's, unscreened. All electrons are taken to have one mean free path λ, which isn't calculated. Correlations that make electrons heavier are left out.", "These are the figures of the magnetic order that is given, and can change much with that order.", "The remaining notes are on the crystal's structure and ground state.", "r²SCAN puts the magnetic metals Cr, Fe and Co too low in energy beside many of their compounds, so one that has been made can seem unstable, most of all where that element is among its competing phases.", "r²SCAN can give a metal moments that are too large, or that the real one lacks, and can choose the wrong order."], "caution": "The crystal's structure or ground state is in some doubt; see the notes after the results.", "values": {"plasma_frequency_eV": 4.25, "rms_fermi_velocity_1e5_m_per_s": 3.09, "resistivity_times_mean_free_path_1e-16_ohm_m2": 11.4, "lowest_plasma_frequency_eV": 3.9, "highest_plasma_frequency_eV": 4.41, "resistivity_times_mean_free_path_along_best_axis_1e-16_ohm_m2": 10.8, "resistivity_times_mean_free_path_along_worst_axis_1e-16_ohm_m2": 13.1, "spin_polarisation_of_current_percent": 74}, "structure": {"cell": {"a": 3.529, "c": 7.114}, "sites": [["Fe", "1a", 0, 0, 0], ["Ni", "1c", 0.5, 0.5, 0], ["Ni", "1d", 0.5, 0.5, 0.5], ["Ni", "4i", 0, 0.5, 0.2448], ["As", "1b", 0, 0, 0.5]], "relaxed_in": "r²SCAN", "starting_structure": "a calculated one from the Alexandria database"}, "ground_state": {"method": "r²SCAN", "program": "dft", "energy_above_hull_meV_per_atom": 40, "magnetic_order": "ferromagnetic", "kind_of_order_is_decided_in_this_method": false}, "notes_on_the_results": {"notes": ["The plasma frequency is 4.41 eV in the ab plane and 3.90 along c, with a root mean square of 4.25.", "The resistivity times λ is 10.8 × 10⁻¹⁶ Ω m² in the ab plane and 13.1 along c, with a harmonic mean of 11.4.", "The mean plasma frequency is 3.96 eV for the majority spin and 1.54 eV for the minority spin, which add in squares. In these sums the two spins have 0.20 and 0.60 states per eV and atom, with root-mean-square velocities of 5.76 and 1.29 × 10⁵ m/s. With one relaxation time, the current's spin polarisation is 74%, in favour of the majority spin.", "The remaining notes are on the crystal's structure and ground state.", "The magnetic order is undecided, since the lowest states are too close to rank with confidence."]}, "run_times": {"this_property": ["r²SCAN single point with band energies, 3 runs (8 atoms, 968 k-points, spin-polarised): from 12 s (bands at 92 k-points) to 26 s (bands at 320 k-points) on 16 vCPUs (AMD EPYC), summing to 56 s.", "BoltzTraP2, band interpolation and Boltzmann transport, 2 runs (8 atoms, 12 bands): 20 s (224 irreducible k-points) and 22 s (92 irreducible k-points) on 4 vCPUs (AMD EPYC).", "Together these used 18 vCPU-minutes."]}}